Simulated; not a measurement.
{"formula": "V4Ga2CN", "space_group": "P-3m1", "property": "optical response and colour of a metal", "method": {"name": "r²SCAN", "program": "dft", "known_error": "In our tests on 21 metals, its reflectance near 633 nm missed the measured one by 4 percentage points in the median, but by 19 to 28 in copper, TiN and AuAl₂, and in an earlier test by 38 in VN."}, "notes": ["The spectrum is that of independent particles, without local fields or spin–orbit coupling. The free electrons' damping isn't calculated, but taken as 0.1 eV. The transitions between bands are smeared by 0.1 eV, and their lifetimes, which would smooth peaks and dips, are left out.", "A reflectance is a flat surface's at normal incidence, and the colour is that of its mirror reflection in daylight. They and ε are means over polarisations. The film is free-standing and has that mean ε, and the sunlight is AM1.5G. The sphere is far smaller than the wavelength, and a value for a range is a mean over photon energy.", "The lowest plasmon is taken as the first energy at which ε₁ rises through zero with an ε₂ under 2, or under 5 if that zero is sharp. The strongest peak of energy loss can lie far higher. Over 8 eV ε₁ often grazes zero, so the plasmon can be many eV wide, and another zero could have counted. Its energy hasn't been tested against measurement."], "structure": {"cell": {"a": 2.904, "c": 12.742}, "sites": [["V", "2d", "1/3", "2/3", 0.0868], ["V", "2d", "1/3", "2/3", 0.4154], ["Ga", "2d", "1/3", "2/3", 0.7489], ["C", "1a", 0, 0, 0], ["N", "1b", 0, 0, 0.5]], "relaxed_in": "r²SCAN", "starting_structure": "a calculated one, made by putting other elements into a structure from the Materials Project or the Crystallography Open Database and relaxing it with the learned potential PET-OMat"}, "values": {"unscreened_plasma_energy_of_free_electrons_eV": 3.69, "least_unscreened_plasma_energy_over_polarisations_eV": 1.59, "polarisation_of_plasmon_and_onset": "across c", "lowest_plasmon_eV": 17.8, "interband_onset_eV": null, "reflectance_percent": {"450 nm": 49, "550 nm": 53, "633 nm": 49, "650 nm": 49}, "permittivity_at_633_nm": {"ε1": 10, "ε2": 20}, "interband_ε2": {"0.5 eV": 69, "0.75 eV": 42, "1 eV": 26, "1.25 eV": 19, "1.5 eV": 16, "2 eV": 20, "3 eV": 19, "5 eV": 15}, "colour_CIELAB": {"L*": 77, "a*": -2, "b*": 2, "C*": 3}, "sunlight_absorbed_by_an_opaque_piece_percent": 46, "daylight_through_a_10_nm_film_percent": 20, "width_of_hyperbolic_range_eV": 0.0, "absorption_of_a_small_sphere_in_water_um2_per_um3": {"400 to 700 nm": 11, "700 to 1350 nm": 6.2}, "mean_interband_ε2_from_800_to_2500_nm": 31}, "ground_state": {"method": "r²SCAN", "program": "dft", "energy_above_hull_meV_per_atom": 5, "magnetic_order": "none"}, "notes_on_the_results": {"notes": ["The free electrons' plasma energy is 3.69 eV (4.4 across c and 1.6 along c). The plasmon is given for light polarised across c, where the crystal conducts best. That polarisation's ε₁ first rises through zero at 1.44 eV, but with an ε₂ of 12 that is too damped to count as a plasmon. The lowest zero that is sharp, or has little loss, is the plasmon at 17.80 eV.", "Up to 8 eV, the mean ε₂ of the transitions between bands has local peaks of 24 at 2.2 eV and 15 at 5.1 eV. For light polarised across c, the ε₂ of the transitions between bands is already over 1 at 0.3 eV, the lowest energy that is looked at, so no onset is given. A clear window, in which it stays under 1 just above the plasmon, is looked for only where the plasmon lies under 5 eV.", "At 633 nm, depending on the polarisation, it reflects 47% across c and 53% along c, a contrast of 7 points by the unrounded values.", "Between 0.5 and 5 eV, a small sphere of it in water absorbs with its most prominent peak at 1.44 eV, where its cross-section for each volume is 9.1 μm² per μm³ and ε is 0.06 + 12i for the polarisation that absorbs most. By 5 eV that cross-section has risen further, to 32. The sphere's plasmon needs ε₁ near −3.5 and a small ε₂.", "From 0.86 eV to 1.43 eV, ε₁ is negative for one polarisation and positive for another, and that is the widest of several such stretches. But to count as hyperbolic it has to be larger in size than ε₂ in both, and no such range is 0.05 eV wide. Within that stretch it comes nearest at 1.08 eV, where ε is −16 + 24i across c and 15 + 22i along c."]}, "run_times": {"this_property": ["r²SCAN single point with independent-particle optics (8 atoms, 900 k-points, 96 bands, k·p interpolation between the k-points): 61 s on 4 vCPUs (AMD EPYC)."]}}